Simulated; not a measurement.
{"formula": "Li4BeN2", "space_group": "R-3m", "property": "relaxed structure and formation energy", "method": {"name": "r²SCAN", "program": "dft", "known_error": "On compounds other than oxides and halides in our tests, it missed measured formation enthalpies by 0.06 eV per atom and volumes by 1.6% on average. Its competing phases and elements may have used any of our builds. Put on one zero, their energies agreed within 0.13 meV per atom in nine of ten, but about one magnetic run in fifty ended in another state."}, "notes": ["A learned potential took the relaxation's first steps, and DFT finished it. No distortion of lower symmetry was looked for, except any that an order of spins or orbitals brings, so the crystal may be unstable against one.", "The hull is built from a list of measured and predicted phases of these elements, in the same method. Most of those were relaxed by a learned potential and then loosely by DFT, which in a few left the potential's cell as it was.", "A label such as Li1 counts that element's sites, in the structure's order.", "The formation energy is relative to bcc Li, hcp Be and N₂ molecules.", "Our list of phases has no other structure of this formula, so none was compared.", "The gap in r²SCAN is typically 20 to 30% too narrow, by our tests."], "structure": {"cell": {"a": 3.591, "c": 17.372}, "sites": [["Li", "6c", 0, 0, 0.2042], ["Li", "6c", 0, 0, 0.4079], ["Be", "3a", 0, 0, 0], ["N", "6c", 0, 0, 0.0879]], "relaxed_in": "r²SCAN", "before_relaxation": {"source": "a calculated one, made by putting other elements into a structure from the Materials Project or the Crystallography Open Database and relaxing it with the learned potential PET-OMat", "space_group": "R-3m", "cell": {"a": 3.616, "c": 17.457}, "sites": [["Li", "6c", 0, 0, 0.2041], ["Li", "6c", 0, 0, 0.407], ["Be", "3a", 0, 0, 0], ["N", "6c", 0, 0, 0.088]]}}, "values": {"formation_energy_eV_per_atom": -0.697, "energy_above_hull_meV_per_atom": 0, "cohesive_energy_eV_per_atom": 3.51, "band_gap_eV": 2.5, "gap_is_direct": false, "least_direct_gap_eV": 2.98, "density_g_per_cm3": 1.66, "volume_Å3_per_atom": 9.24, "magnetic_order": "none", "dimensions_of_bonding": 3, "is_polar": false, "nearest_neighbours_Å": {"Be–N": 1.53, "Li–N": 2.02}, "neighbours": {"Li1": "4 N (1 at 2.02 and 3 at 2.19 Å) [LiN₄ tetrahedron]", "Li2": "3 N at 2.09 Å [LiN₃ trigonal plane]", "Be": "2 N at 1.53 Å (180° apart)", "N": "1 Be at 1.53 Å and 7 Li (1 at 2.02, 3 at 2.09 and 3 at 2.19 Å) [distorted NBeLi₇ cube]"}, "shortest_distances_of_other_pairs_Å": {"Li–Li": 2.28, "Li–Be": 2.44, "Be–Be": 3.59}, "lowest_mixture_of_other_formulas": [{"formula": "Li3N", "space_group": "P6/mmm", "share_of_atoms": 0.571, "formation_energy_eV_per_atom": -0.446, "structure_is_from": "the Materials Project"}, {"formula": "LiBeN", "space_group": "P2_1/c", "share_of_atoms": 0.429, "formation_energy_eV_per_atom": -0.998, "structure_is_from": "the Materials Project"}], "energy_above_that_mixture_meV_per_atom": -14}, "notes_on_the_results": {"notes": ["Through its 4 N, Li1 shares edges with 6 Li, and corners with 12 Li (Li–N–Li 96 to 167°). Through its 3 N, Li2 shares edges with 3 Li, and corners with 12 Li (Li–N–Li 96 to 167°). That count leaves out Be.", "The relaxed crystal is itself among the listed phases, one from OQMD.", "No moments survive from a start with parallel spins.", "The band gap is indirect, from the zone-boundary point k = (0, 0, 1.5) to the zone-boundary point k = (0.5, 0, 0.5). The least direct gap lies at Γ. Here k is in the reciprocal axes of the conventional cell."]}, "run_times": {"relaxation_and_ground_state": ["r²SCAN single point, 2 runs (7 atoms): 4 s (784 k-points) and 6 s (196 k-points, spin-polarised) on 4 vCPUs (Intel Xeon).", "r²SCAN relaxation (7 atoms, 196 k-points, 5 steps): 7 s on 4 vCPUs (Intel Xeon Platinum 8488C).", "r²SCAN single point with band energies, 2 runs (7 atoms, 196 k-points): 3 s (bands at 98 k-points) and 4 s (bands at 11 k-points) on 4 vCPUs.", "Together these used 96 vCPU-seconds."]}}